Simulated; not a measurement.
{"series": "Na_ad in monolayer MoS₂", "what_changes": "the biaxial strain", "about": "These values are gathered from the members' own records, and the series may have further members that aren't given here. A pair of members is compared in the methods that have both. The methods disagree on it if two put it in opposite orders, each by more than any stated margin, and it's otherwise too close to tell if one is within that margin. Signs are counted likewise. A percentage is null where the mean size is within the margin. Agreement between methods doesn't show that they're right.", "quantities": [{"quantity": "the neutral defect's formation energy, with every element from its own phase, in eV", "methods_and_checks": ["Plane-wave DFT, of single defects or pairs in free-standing monolayers, in cells of 72 to 252 sites at Γ, with no spin–orbit coupling. Each charge's lowest shape and spin was searched for, and charged cells are corrected to a lone defect. HSE06, r²SCAN+rVV10 and rev-vdW-DF2 are relaxed on their own lattices. The screened hybrid, whose exact exchange follows the sheet's screening, is a single point on HSE06's structure. X_Y is X on a site of Y, v a vacancy, ad an adatom and i an interstitial. The levels missed their lab check, by about 15% of the gap against 12 that were measured on substrates, and ordered those no better than chance. HSE06's type of doping was right in 24 of 26 cases. No formation energy was checked against a measurement."], "members": [{"member": "-2%", "note": "In r²SCAN+rVV10 a carrier spreads over the cell, unlike in HSE06.", "HSE06": 0.07, "r²SCAN+rVV10": -0.23, "rev-vdW-DF2": -0.21}, {"member": "0%", "note": "A carrier spreads over the cell, so this value depends on the cell's size. In r²SCAN+rVV10 it moves by +0.20 eV from Γ to the zone's boundary.", "HSE06": -0.18, "r²SCAN+rVV10": -0.47, "rev-vdW-DF2": -0.28}, {"member": "+2%", "note": "A carrier spreads over the cell, so this value depends on the cell's size. In r²SCAN+rVV10 it moves by +0.24 eV from Γ to the zone's boundary.", "HSE06": -0.56, "r²SCAN+rVV10": -0.81, "rev-vdW-DF2": -0.6}, {"member": "+4%", "note": "A carrier spreads over the cell, so this value depends on the cell's size. In r²SCAN+rVV10 it moves by +0.25 eV from Γ to the zone's boundary.", "HSE06": -0.92, "r²SCAN+rVV10": -1.12, "rev-vdW-DF2": -0.89}], "agreement": {"margin": 0.1, "all methods": {"on_each_member's_sign": {"agree": 3, "disagree": 0, "too_close_to_tell": 1}, "on_each_pair's_order": {"agree": 5, "disagree": 0, "too_close_to_tell": 1}}, "r²SCAN+rVV10 against HSE06": {"on_each_member's_sign": {"agree": 3, "disagree": 0, "too_close_to_tell": 1}, "on_each_pair's_order": {"agree": 6, "disagree": 0}, "mean_difference": -0.26, "mean_absolute_difference_as_percent_of_the_mean_size": 60.1, "mean_absolute_difference_in_changes_between_members_as_percent_of_their_mean_size": 10.1}, "rev-vdW-DF2 against HSE06": {"on_each_member's_sign": {"agree": 3, "disagree": 0, "too_close_to_tell": 1}, "on_each_pair's_order": {"agree": 5, "disagree": 0, "too_close_to_tell": 1}, "mean_difference": -0.0975, "mean_absolute_difference_as_percent_of_the_mean_size": 26.0, "mean_absolute_difference_in_changes_between_members_as_percent_of_their_mean_size": 29.6}}}, {"quantity": "the (+1/0) level, in eV above the middle of each method's own gap", "methods_and_checks": ["Plane-wave DFT, of single defects or pairs in free-standing monolayers, in cells of 72 to 252 sites at Γ, with no spin–orbit coupling. Each charge's lowest shape and spin was searched for, and charged cells are corrected to a lone defect. HSE06, r²SCAN+rVV10 and rev-vdW-DF2 are relaxed on their own lattices. The screened hybrid, whose exact exchange follows the sheet's screening, is a single point on HSE06's structure. X_Y is X on a site of Y, v a vacancy, ad an adatom and i an interstitial. The levels missed their lab check, by about 15% of the gap against 12 that were measured on substrates, and ordered those no better than chance. HSE06's type of doping was right in 24 of 26 cases. No formation energy was checked against a measurement."], "members": [{"member": "-2%", "note": "HSE06's gap is 2.50 eV. In r²SCAN+rVV10 and r²SCAN+rVV10 with spin–orbit coupling a carrier spreads over the cell, unlike in HSE06.", "HSE06": 0.66, "screened hybrid": 0.63, "r²SCAN+rVV10": 0.55, "rev-vdW-DF2": 0.42}, {"member": "0%", "note": "HSE06's gap is 2.22 eV. A carrier spreads over the cell, so this is a shallow, band-like level whose depth is mostly set by the cell's size, above all in the screened hybrid. In r²SCAN+rVV10 it moves by +0.20 eV from Γ to the zone's boundary.", "HSE06": 0.65, "screened hybrid": 0.67, "r²SCAN+rVV10": 0.51, "rev-vdW-DF2": 0.5}, {"member": "+2%", "note": "HSE06's gap is 1.75 eV. A carrier spreads over the cell, so this is a shallow, band-like level whose depth is mostly set by the cell's size, above all in the screened hybrid. In r²SCAN+rVV10 it moves by +0.24 eV from Γ to the zone's boundary.", "HSE06": 0.43, "screened hybrid": 0.43, "r²SCAN+rVV10": 0.28, "rev-vdW-DF2": 0.3}, {"member": "+4%", "note": "HSE06's gap is 1.29 eV. A carrier spreads over the cell, so this is a shallow, band-like level whose depth is mostly set by the cell's size, above all in the screened hybrid. In r²SCAN+rVV10 it moves by +0.25 eV from Γ to the zone's boundary.", "HSE06": 0.2, "screened hybrid": 0.21, "r²SCAN+rVV10": 0.07, "rev-vdW-DF2": 0.11}], "agreement": {"margin": 0.1, "all methods": {"on_each_member's_sign": {"agree": 3, "disagree": 0, "too_close_to_tell": 1}, "on_each_pair's_order": {"agree": 5, "disagree": 0, "too_close_to_tell": 1}}, "screened hybrid against HSE06": {"on_each_member's_sign": {"agree": 4, "disagree": 0}, "on_each_pair's_order": {"agree": 5, "disagree": 0, "too_close_to_tell": 1}, "mean_difference": 0.0, "mean_absolute_difference_as_percent_of_the_mean_size": 3.1, "mean_absolute_difference_in_changes_between_members_as_percent_of_their_mean_size": 10.0}, "r²SCAN+rVV10 against HSE06": {"on_each_member's_sign": {"agree": 3, "disagree": 0, "too_close_to_tell": 1}, "on_each_pair's_order": {"agree": 5, "disagree": 0, "too_close_to_tell": 1}, "mean_difference": -0.133, "mean_absolute_difference_as_percent_of_the_mean_size": 27.3, "mean_absolute_difference_in_changes_between_members_as_percent_of_their_mean_size": 8.1}, "rev-vdW-DF2 against HSE06": {"on_each_member's_sign": {"agree": 4, "disagree": 0}, "on_each_pair's_order": {"agree": 5, "disagree": 0, "too_close_to_tell": 1}, "mean_difference": -0.153, "mean_absolute_difference_as_percent_of_the_mean_size": 31.4, "mean_absolute_difference_in_changes_between_members_as_percent_of_their_mean_size": 29.4}}}]}